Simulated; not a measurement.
{"title": "HF breaking the last Si–Ge back bond of (*Ge)SiHCl₂, with H₂O as the proton's relay, on Ge(111), with one H on each top Ge atom", "sort": "cleavage of the last back bond", "process": "chemical etching, by neutral molecules or atoms in a vacuum, with no ions, light or solvent", "equation": "(*Ge)SiHCl₂ + HF(g) + H₂O(g) → *GeH + H₂O(g) + SiHCl₂F(g)", "notation": "A star marks an atom that is bound to the rest of the solid, a dot a dangling bond, and (g) one molecule or atom in the gas.", "surface": "Ge(111), with one H on each top Ge atom. In place of one H, a further Si atom with H, Cl and Cl was bound to the surface.", "molecules": ["HF, hydrogen fluoride", "H₂O, water"], "series": [{"series": "A molecule breaks one of a surface atom's bonds (the etchant: HF; the surface: Ge(111), with one H on each top Ge atom; the site: 1; the bond: to *Ge (a back bond); the atom's end groups: HCl₂; the atom's bonds to the solid: 1; the added atom: Si)", "what_changes": "the proton's relay", "here": "H₂O"}, {"series": "A molecule breaks one of a surface atom's bonds (the etchant: HF; the proton's relay: H₂O; the surface: Ge(111), with one H on each top Ge atom; the site: 1; the bond: to *Ge (a back bond); the atom's bonds to the solid: 1; the added atom: Si)", "what_changes": "the atom's end groups", "here": "HCl₂"}], "method": {"slab": "The slab was cut from the bulk crystal, with 3 bilayers and an H-capped back. The lowest bilayer and its H are held. For this record DFT relaxed all but the 27 held atoms of the slab's 75 (Ge₅₄SiH₁₈Cl₂), in a periodic cell of 12.00 by 12.00 Å at 120° (1.25 nm²) that is 27.5 Å high. The cell's sides and the held atoms' places were set beforehand, with our DFT code, another plane-wave PAW code.", "dft": "Plane-wave PAW DFT in VASP 6.6.1, with a cutoff of 500 eV, a 2×2 mesh of k-points shifted from Γ by 0.5 and 0.5 of a step, Gaussian smearing of 0.01 eV and a dipole correction. Each gas is one molecule in a box, at the same cutoff. The PAW datasets are VASP's Cl_h, F_GW_new, Ge_GW, Ge_d, H_GW, O_GW_new and Si, whose projectors are applied in real space on slabs. Of an element's two, the one with the d shell as valence is for its atoms in the bonds that the search named, those that leave, those bound to N, O or F before the step, and a gas's. Structures were converged on r²SCAN+rVV10's own forces, to 0.045 eV/Å unless a doubt says otherwise, by our optimiser, in which a learned potential only chooses the next point. Each energy is then a single point from a fresh start, with its total moment held at a whole number. Where a closed shell on a slab had orbitals that polarise easily, or a narrow gap, a start with opposed moments was tried too, and a triplet if that won, if the gap was narrow or, in r²SCAN+rVV10, if one atom had filled and empty levels close together. A molecule with a small gap was tried at other total moments. Other methods began from r²SCAN+rVV10's moments, and on a slab kept an open shell's total. The lowest state is given, and that search can miss a lower one. The values in HSE06-D3(BJ), rev-vdW-DF2 and RPBE are such single points on r²SCAN+rVV10's structures, and not those methods' own minima or saddles. RPBE has no dispersion term, so can put a state that dispersion binds, as it does a large adsorbed molecule, far too high. Short launches in RPBE start each run, seed its spins, and print the charges of r²SCAN+rVV10's orbitals, which they then hold still. Their energies and forces, of which VASP can warn, aren't used. HSE06's exact exchange is on VASP's coarser grid (PRECFOCK = Fast), which by an estimate puts about 1% of such cases off by 0.02 to 0.05 eV, or over 10% of a small value.", "search": "Paths were searched with the potential PET-MAD (PET-MAD-S 1.6, learned from r²SCAN without spin), with D3(BJ) added. From 1 choice of reacting atoms it relaxed 176 poses with the bonds half made, tried to climb from 30 of them to saddles, and drove the bonds from 16 other starts, and found 31 paths, repeats included. 5 of the lowest paths were then tried in DFT. Each saddle has a negative curvature in DFT, and was followed down on both sides. A lower path, or another reaction altogether, may exist. Any barrier between the gas and the path's start wasn't searched for in DFT. Beside those counts, a second search from 35 new starts, with another learned potential, offered DFT two further paths. The lowest product was also sought by a second search, from new starts. ", "clusters": "A value “on a cluster” is the slab's in HSE06-D3(BJ), plus the named method's less HSE06-D3(BJ)'s on H13Cl2FGe4OSi, which is cut from each structure around the reacting atoms, with H on its 9 cut bonds. A gas is its own cluster. Those runs are PySCF's, all-electron and scalar-relativistic (X2C), with density fitting and no counterpoise correction. The functionals are in x2c-TZVPPall with added diffuse functions, and the VV10 and rVV10 terms are evaluated on densities that were converged without them. Whatever the cluster leaves out, such as most of a molecule's binding by dispersion, stays the hybrid's. In six steps of deposition, ωB97M-V's values on a cluster lay a mean 0.07 eV (6%) from its values on the whole slab in our DFT code, mostly binding more, and 0.19 eV (25%) for one adsorption.", "zero_point_terms": "They are harmonic, from the vibrations of 13 atoms at and around the reacting bonds, with all the others held. DFT's are from central differences of 0.03 Å, which soften the turning of an X–H, so that a free H₂'s or HF's reads up to about 200i cm⁻¹. "}, "known_errors": ["Where 17 saddles from the same search were set against experiments, mostly for small molecules on silicon and metals, r²SCAN+rVV10's energy from the gas was off by 0.38 eV on average (70% of their mean size), and too low in 16. Against seven measured activation energies of eliminations from silanes, halodisilanes and germanes in the gas, r²SCAN+rVV10 with zero-point terms was off by 0.18 eV on average (8%), and missed our mark on the changes between like reactions (0.28 eV off, or about 100% of their mean size). On those molecules ωB97M-V (7%) and CCSD(T) (5%) met our marks. The highest step of one atom's removal didn't predict the measured activation energies of eight whole etches of Si and SiO₂, and missed our mark. Three of those, all by halogens or their atoms, had a stage for which no path to a stable product was found, and the other five were off by 0.8 eV on average (about 80%). These checks, and any counts of repeated searches, are from calculations in our DFT code, another code. The quickest 26 of 28 steps that were searched afresh in both codes had the same sort of outcome, though in one a search found only a part of the path. Their r²SCAN+rVV10 barriers and other energies differed by a mean 0.018 eV (under 2%), and by at most 0.05 eV but for two reaction energies (0.13 and 0.28 eV), whose searches probably found different products. The other 2 weren't compared.", "In a random 44 steps with a whole barrier, a harder search from another seed moved that by a mean 0.04 eV (3%), and lowered no highest saddle by over 0.05 eV, but in two it found only a barrier 0.3 or 0.5 eV (5 or 48%) higher. Of eight with a partial or stray path, it lowered one by 1.05 eV (75% of those barriers' mean). Of 11 with no barrier, it gave a saddle in one. ", "Energies are electronic ones, extrapolated to no smearing, with no zero-point, thermal or entropy terms and no spin–orbit coupling. They hold for this slab and coverage, and the slab's size wasn't varied for this case."], "reacting_bonds": {"mechanism_searched": "The reacting Si atom gains F, and the Ge atom from which it parts gains H. The proton goes by way of H₂O, which takes it and gives up one of its own.", "site_and_mechanism": "by a relay", "bonds_to_form": ["Si72–F76", "O78–H77", "Ge46–H79"], "bonds_to_break": ["F76–H77", "O78–H79", "Si72–Ge46"]}, "outcome": "One saddle was found on the path. ", "values": [{"quantity": "barrier", "definition": "The energy of the saddle less that of the adsorbed complex. The path itself starts 0.22 eV above the latter, and no barrier between those two was calculated.", "eV": {"r²SCAN+rVV10": 0.88, "HSE06-D3(BJ)": 1.09, "rev-vdW-DF2": 0.81, "RPBE": 0.86, "ωB97M-V on a cluster": null}, "agreement": "The slab's 3 methods with dispersion span 0.28 eV, or 32% of r²SCAN+rVV10's value.", "zero_point_term_to_add_eV": {"r²SCAN+rVV10": 0.02}}, {"quantity": "saddle's energy from the gas", "definition": "The energy of the saddle less that of the reactants apart. It's negative where the saddle lies below the gas's level.", "eV": {"r²SCAN+rVV10": 0.08, "HSE06-D3(BJ)": 0.34, "rev-vdW-DF2": 0.07, "RPBE": 0.6, "ωB97M-V on a cluster": null}, "agreement": "The slab's 3 methods with dispersion agree on the sign, and span 0.27 eV. RPBE, without dispersion, has the same sign as r²SCAN+rVV10.", "zero_point_term_to_add_eV": {"r²SCAN+rVV10": 0.16}}, {"quantity": "reverse barrier", "definition": "The energy of the saddle less that of the path's end.", "eV": {"r²SCAN+rVV10": 1.48, "HSE06-D3(BJ)": 1.47, "rev-vdW-DF2": 1.28, "RPBE": 1.67, "ωB97M-V on a cluster": null}, "agreement": "The slab's 3 methods with dispersion span 0.20 eV, or 14% of r²SCAN+rVV10's value.", "zero_point_term_to_add_eV": {"r²SCAN+rVV10": 0.1}}, {"quantity": "adsorption energy", "definition": "The energy of the adsorbed complex less that of the reactants apart. It's negative where the gas binds, before it reacts. Only places near the reacting sites were searched.", "eV": {"r²SCAN+rVV10": -0.8, "HSE06-D3(BJ)": -0.74, "rev-vdW-DF2": -0.74, "RPBE": -0.26, "ωB97M-V on a cluster": -0.7}, "agreement": "The slab's 3 methods with dispersion agree on the sign, and span 0.06 eV, or 8% of r²SCAN+rVV10's value. RPBE, without dispersion, has the same sign as r²SCAN+rVV10.", "zero_point_term_to_add_eV": {"r²SCAN+rVV10": 0.14}}, {"quantity": "reaction energy", "definition": "The energy of the products apart less that of the reactants apart. It's negative where the step releases energy. The surface after was relaxed from this path's last intermediate, and may not be in its lowest form.", "eV": {"r²SCAN+rVV10": -0.98, "HSE06-D3(BJ)": -0.62, "rev-vdW-DF2": -0.8, "RPBE": -1.25, "ωB97M-V on a cluster": null}, "agreement": "The slab's 3 methods with dispersion agree on the sign, and span 0.36 eV, or 37% of r²SCAN+rVV10's value. RPBE, without dispersion, has the same sign as r²SCAN+rVV10.", "zero_point_term_to_add_eV": {"r²SCAN+rVV10": 0.01}}, {"quantity": "reaction energy before anything leaves", "definition": "The energy of the path's end less that of the reactants apart.", "eV": {"r²SCAN+rVV10": -1.41, "HSE06-D3(BJ)": -1.12, "rev-vdW-DF2": -1.21, "RPBE": -1.07, "ωB97M-V on a cluster": null}, "agreement": "The slab's 3 methods with dispersion agree on the sign, and span 0.29 eV, or 21% of r²SCAN+rVV10's value. RPBE, without dispersion, has the same sign as r²SCAN+rVV10.", "zero_point_term_to_add_eV": {"r²SCAN+rVV10": 0.06}}, {"quantity": "desorption energy of what leaves", "definition": "The energy of the products apart less that of the path's end. It includes the surface's relaxation afterwards, and no barrier to it was searched for.", "eV": {"r²SCAN+rVV10": 0.43, "HSE06-D3(BJ)": 0.51, "rev-vdW-DF2": 0.41, "RPBE": -0.18, "ωB97M-V on a cluster": null}, "agreement": "The slab's 3 methods with dispersion agree on the sign, and span 0.10 eV, or 23% of r²SCAN+rVV10's value. RPBE, without dispersion, has the opposite sign to r²SCAN+rVV10.", "zero_point_term_to_add_eV": {"r²SCAN+rVV10": -0.05}}], "rate_constants": {"about": "log₁₀ of rates in s⁻¹ over one saddle at one site, by harmonic transition-state theory. Each takes its method's energies, and r²SCAN+rVV10's quantum vibrations of the atoms that the zero-point terms cover, with those under 50 cm⁻¹ raised to that. The spread is that of the methods with dispersion. It isn't the whole error, since tunnelling, other paths, anharmonic motion and the other atoms' entropy are left out. None is given where a barrier is too low for the theory, or from a molecule that the method binds by under 3kT. They haven't been checked against measurements, and aren't rates of growth or etching.", "tables": [{"of": "From the adsorbed complex over the saddle. The molecule can desorb instead, so this doesn't rank gases by how readily they react.", "rates": [{"celsius": 25, "log10_per_second": {"r²SCAN+rVV10": -4.6, "HSE06-D3(BJ)": -8.1, "rev-vdW-DF2": -3.4, "RPBE": -4.3}, "spread_in_decades": 4.7}, {"celsius": 250, "log10_per_second": {"r²SCAN+rVV10": 1.5, "HSE06-D3(BJ)": -0.5, "rev-vdW-DF2": 2.1, "RPBE": null}, "spread_in_decades": 2.6}, {"celsius": 600, "log10_per_second": {"r²SCAN+rVV10": 4.6, "HSE06-D3(BJ)": 3.4, "rev-vdW-DF2": 5.0, "RPBE": null}, "spread_in_decades": 1.6}]}, {"of": "Backwards from the path's end over the saddle. The molecule can desorb instead, so this doesn't rank gases by how readily they react.", "rates": [{"celsius": 25, "log10_per_second": {"r²SCAN+rVV10": -16.7, "HSE06-D3(BJ)": -16.4, "rev-vdW-DF2": -13.3, "RPBE": null}, "spread_in_decades": 3.4}, {"celsius": 250, "log10_per_second": {"r²SCAN+rVV10": -5.7, "HSE06-D3(BJ)": -5.5, "rev-vdW-DF2": -3.8, "RPBE": null}, "spread_in_decades": 1.9}, {"celsius": 600, "log10_per_second": {"r²SCAN+rVV10": 0.0, "HSE06-D3(BJ)": 0.1, "rev-vdW-DF2": 1.2, "RPBE": null}, "spread_in_decades": 1.2}]}]}, "notes": ["Where two minima follow each other on the path, the saddle between them wasn't located. They can differ in conformation or in bonding.", "No saddle was located between the path's start and intermediate 1. But a chain of 25 DFT points joins them, in steps of at most 0.45 Å for an atom and 0.15 Å for a bond, and in r²SCAN+rVV10 its top lies at +0.06 eV, against +0.08 eV for the saddle.", "A separate search over sites and conformers found no product of this equation alone that lies more than 0.05 eV below this path's.", "ωB97M-V on a cluster gave no energy for the saddle, the path's end, the surface after the step, the first leaving gas, the second leaving gas and intermediate 2. That calculation wasn't run."], "states": {"about": "All of these are r²SCAN+rVV10's, unless a key names another method. An atom's number is its place in the cell, and a bonded neighbour is any atom within about 1.3 times the sum of the covalent radii, which at a saddle can be a mere contact. Energies count from the surface before the step, with any arriving gas far away. An imaginary wavenumber is from DFT's curvature along a direction that the optimiser's model gave, so its size is roughly a lower limit. Stiff vibrations are the harmonic ones above 1300 cm⁻¹, of the atoms around the reacting bonds alone. A slab's gap and edges are those of the whole thin slab at its k-points, surface states and underside included, so they aren't the material's own. Those points omit Γ, so they can overstate even the slab's gap, and serve only to compare states. Where a molecule has no bound empty level, its LUMO is a state of its box. The dipole is the whole cell's, and is positive where its positive end is on top. Bader's charges are left out where their basins were doubtful, and on a slab with covalent bonds between like atoms, where their signs can mislead. Hirshfeld's are on another scale, and are usually several times smaller. ", "in_order": [{"state": "the surface before the step", "is": "a minimum", "lengths_Å": {"Si72–Ge46": 2.37}, "stiff_vibrations_per_cm": [2217], "bonded_neighbours_Å": {"Ge46": "Si72 2.37, Ge40 2.44, Ge39 2.44, Ge37 2.45", "Si72": "H73 1.48, Cl75 2.05, Cl74 2.05, Ge46 2.37"}, "hirshfeld_charges_e": {"Ge46": -0.02, "Si72": 0.26}, "gap_eV": {"r²SCAN+rVV10": 1.49, "HSE06-D3(BJ)": 1.82}, "band_edges_from_the_vacuum_eV": {"r²SCAN+rVV10": {"highest_filled": -4.91, "lowest_empty": -3.42}, "HSE06-D3(BJ)": {"highest_filled": -5.11, "lowest_empty": -3.29}}, "dipole_e_Å": -0.15}, {"state": "the first arriving gas", "is": "a molecule of HF", "lengths_Å": {"F76–H77": 0.92}, "stiff_vibrations_per_cm": [4055], "bonded_neighbours_Å": {"F76": "H77 0.92", "H77": "F76 0.92"}, "hirshfeld_charges_e": {"F76": -0.22, "H77": 0.22}, "homo_lumo_gap_eV": {"r²SCAN+rVV10": 9.72, "HSE06-D3(BJ)": 10.73}}, {"state": "the second arriving gas", "is": "a molecule of H₂O", "lengths_Å": {"O78–H79": 0.96}, "stiff_vibrations_per_cm": [1629, 3778, 3882], "bonded_neighbours_Å": {"O78": "H79 0.96, H80 0.96", "H79": "O78 0.96"}, "hirshfeld_charges_e": {"O78": -0.31, "H79": 0.15}, "homo_lumo_gap_eV": {"r²SCAN+rVV10": 7.19, "HSE06-D3(BJ)": 7.95}}, {"state": "the adsorbed complex", "is": "a minimum off the path, the lowest that was found with the gas whole, which may lie at another site", "energy_eV": -0.8, "lengths_Å": {"O78–H77": 1.62, "F76–H77": 0.95, "O78–H79": 0.97, "H79–Cl75": 2.42, "O78–H71": 2.61}, "stiff_vibrations_per_cm": [1624, 2226, 3357, 3676, 3828], "bonded_neighbours_Å": {"H71": "Ge54 1.54", "Cl75": "Si72 2.08", "F76": "H77 0.95", "H77": "F76 0.95", "O78": "H80 0.96, H79 0.97", "H79": "O78 0.97"}, "hirshfeld_charges_e": {"H71": -0.06, "Cl75": -0.06, "F76": -0.24, "H77": 0.12, "O78": -0.21, "H79": 0.12}, "gap_eV": {"r²SCAN+rVV10": 1.49, "HSE06-D3(BJ)": 1.82}, "dipole_e_Å": 0.07}, {"state": "the path's start", "is": "a minimum", "energy_eV": -0.58, "lengths_Å": {"Si72–F76": 2.88, "O78–H77": 1.57, "Ge46–H79": 5.16, "F76–H77": 0.97, "O78–H79": 0.97, "Si72–Ge46": 2.39}}, {"state": "intermediate 1", "is": "a minimum", "energy_eV": 0.06, "lengths_Å": {"Si72–F76": 1.63, "O78–H77": 1.01, "Ge46–H79": 3.69, "F76–H77": 2.4, "O78–H79": 1.01, "Si72–Ge46": 2.62}}, {"state": "the saddle", "is": "a saddle", "energy_eV": 0.08, "lengths_Å": {"Si72–F76": 1.6, "O78–H77": 1.02, "Ge46–H79": 3.46, "F76–H77": 2.7, "O78–H79": 1.0, "Si72–Ge46": 2.94}, "angles_deg": {"H77–F76–Si72": 121, "Ge46–Si72–F76": 79, "F76–H77–O78": 96, "H79–O78–H77": 110, "O78–H79–Ge46": 108, "Si72–Ge46–H79": 52}, "stiff_vibrations_per_cm": [1575, 1633, 2288, 2498, 2808, 3235], "bonded_neighbours_Å": {"Ge46": "Ge37 2.47, Ge40 2.47, Ge39 2.48, Si72 2.94", "Si72": "H73 1.46, F76 1.60, Cl74 2.07, Cl75 2.09, Ge46 2.94", "F76": "Si72 1.60", "H77": "O78 1.02", "O78": "H79 1.00, H77 1.02, H80 1.03", "H79": "O78 1.00"}, "hirshfeld_charges_e": {"Ge46": -0.08, "Si72": 0.36, "F76": -0.18, "H77": 0.15, "O78": -0.07, "H79": 0.15}, "gap_eV": {"r²SCAN+rVV10": 1.44, "HSE06-D3(BJ)": 1.78}, "dipole_e_Å": 0.05}, {"state": "intermediate 2", "is": "a point with small forces, and perhaps no true minimum", "energy_eV": -1.33, "lengths_Å": {"Si72–F76": 1.58, "O78–H77": 0.96, "Ge46–H79": 1.53, "F76–H77": 3.57, "O78–H79": 2.59, "Si72–Ge46": 4.03}, "stiff_vibrations_per_cm": [1622, 2103, 2324, 3729, 3825], "bonded_neighbours_Å": {"Ge46": "H79 1.53, Ge37 2.43, Ge39 2.44, Ge40 2.44", "Si72": "H73 1.46, F76 1.58, Cl75 2.02, Cl74 2.02", "F76": "Si72 1.58", "H77": "O78 0.96", "O78": "H77 0.96, H80 0.96", "H79": "Ge46 1.53"}, "hirshfeld_charges_e": {"Ge46": 0.05, "Si72": 0.41, "F76": -0.18, "H77": 0.13, "O78": -0.29, "H79": -0.06}, "gap_eV": {"r²SCAN+rVV10": 1.49, "HSE06-D3(BJ)": 1.82}, "dipole_e_Å": -0.34}, {"state": "the path's end", "is": "a minimum", "energy_eV": -1.41, "lengths_Å": {"Si72–F76": 1.59, "O78–H77": 0.96, "Ge46–H79": 1.53, "F76–H77": 4.4, "O78–H79": 2.65, "Si72–Ge46": 4.49}, "stiff_vibrations_per_cm": [1619, 2099, 2341, 3730, 3836], "bonded_neighbours_Å": {"Ge46": "H79 1.53, Ge39 2.43, Ge40 2.44, Ge37 2.44", "Si72": "H73 1.46, F76 1.59, Cl75 2.03, Cl74 2.03", "F76": "Si72 1.59", "H77": "O78 0.96", "O78": "H77 0.96, H80 0.96", "H79": "Ge46 1.53"}, "hirshfeld_charges_e": {"Ge46": 0.05, "Si72": 0.43, "F76": -0.17, "H77": 0.13, "O78": -0.29, "H79": -0.07}, "gap_eV": {"r²SCAN+rVV10": 1.48, "HSE06-D3(BJ)": 1.82}, "dipole_e_Å": -0.12}, {"state": "the surface after the step", "is": "a minimum", "lengths_Å": {"Ge46–H79": 1.54}, "stiff_vibrations_per_cm": [2037], "bonded_neighbours_Å": {"Ge46": "H79 1.54, Ge39 2.44, Ge40 2.44, Ge37 2.44", "H79": "Ge46 1.54"}, "hirshfeld_charges_e": {"Ge46": 0.05, "H79": -0.06}, "gap_eV": {"r²SCAN+rVV10": 1.49, "HSE06-D3(BJ)": 1.82}, "band_edges_from_the_vacuum_eV": {"r²SCAN+rVV10": {"highest_filled": -4.69, "lowest_empty": -3.2}, "HSE06-D3(BJ)": {"highest_filled": -4.87, "lowest_empty": -3.05}}, "dipole_e_Å": 0.0}, {"state": "the first leaving gas", "is": "a molecule of H₂O", "lengths_Å": {"O78–H77": 0.96}, "stiff_vibrations_per_cm": [1635, 3780, 3884], "bonded_neighbours_Å": {"H77": "O78 0.96", "O78": "H80 0.96, H77 0.96"}, "hirshfeld_charges_e": {"H77": 0.15, "O78": -0.31}, "homo_lumo_gap_eV": {"r²SCAN+rVV10": 7.2, "HSE06-D3(BJ)": 7.96}}, {"state": "the second leaving gas", "is": "a molecule of SiHCl₂F", "lengths_Å": {"Si72–F76": 1.58}, "stiff_vibrations_per_cm": [2317], "bonded_neighbours_Å": {"Si72": "H73 1.46, F76 1.58, Cl75 2.02, Cl74 2.02", "F76": "Si72 1.58"}, "hirshfeld_charges_e": {"Si72": 0.43, "F76": -0.19}, "homo_lumo_gap_eV": {"r²SCAN+rVV10": 8.07, "HSE06-D3(BJ)": 8.74}}]}, "structures": {"about": "Positions in Å of the reacting groups and the atoms that hold them, with the vacuum along +z. The minima and saddles are r²SCAN+rVV10's. The slab is periodic in its plane, so two bonded atoms may be printed a cell apart.", "the path's start": "Ge37 1.99 8.05 14.15; Ge39 4.01 4.61 14.11; Ge40 6.00 8.07 14.05; Ge46 4.02 6.92 14.94; Si72 4.64 6.91 17.25; H73 6.11 7.09 17.29; Cl74 4.32 5.17 18.29; Cl75 3.97 8.56 18.30; F76 1.81 6.45 17.35; H77 1.34 7.24 17.66; O78 0.70 8.57 18.19; H79 1.31 8.83 18.89; H80 0.83 9.24 17.50", "the saddle": "Ge37 2.12 8.02 14.04; Ge39 4.00 4.72 14.10; Ge40 5.92 8.03 14.10; Ge46 4.00 6.94 15.22; Si72 4.19 6.16 18.04; H73 5.33 5.58 17.34; Cl74 4.37 5.26 19.89; Cl75 4.30 8.19 18.54; F76 2.64 5.85 17.74; H77 0.93 7.81 17.06; O78 1.38 8.54 17.60; H79 2.27 8.23 17.92; H80 1.58 9.34 16.97", "the path's end": "Ge37 2.01 8.09 14.06; Ge39 4.00 4.62 14.04; Ge40 6.01 8.08 14.09; Ge46 4.00 6.92 14.84; Si72 4.41 8.43 19.05; H73 3.48 7.45 19.59; Cl74 6.17 7.58 18.54; Cl75 4.74 9.93 20.37; F76 3.80 9.09 17.74; H77 4.78 4.81 17.97; O78 3.88 4.98 18.25; H79 3.97 6.85 16.37; H80 3.34 4.41 17.68"}, "run_times": ["relaxations with the learned potential PET-MAD and D3(BJ) (75 atoms): 49 s on 8 vCPUs (AMD EPYC).", "search for the step's paths with the learned potential PET-MAD and D3(BJ) (80 atoms): 3,244 s on 16 vCPUs (AMD EPYC).", "starts for a second search with the learned potential PET-MAD and D3(BJ) (80 atoms): 215 s on 8 vCPUs (Intel Xeon).", "searches for saddles and their ends with a learned potential, and not DFT (80 atoms): 290 s on one shared H100.", "single points on a second search's paths with the learned potential PET-MAD and D3(BJ) (80 atoms): 90 s on 4 vCPUs (Intel Xeon).", "search for the lowest product with the learned potential PET-MAD and D3(BJ), 2 runs (77 to 80 atoms): 88 to 93 s each on 16 vCPUs (AMD EPYC, Intel Xeon).", "first guesses at the step's saddles with the learned potential PET-MAD and D3(BJ) (77 atoms): 293 s on 16 vCPUs (AMD EPYC).", "relaxations with a learned potential, and not DFT (72 atoms): 18 s on one shared H100.", "checks of the proposed structures with the learned potential PET-MAD and D3(BJ) (77 atoms): 23 s on 8 vCPUs (Intel Xeon).", "single points of a molecule or a capped cluster in HSE06-D3(BJ), ωB97M-V, r²SCAN+rVV10, in a triple-zeta basis, in PySCF, 2 runs (17 to 22 atoms): 128 to 198 s each on 16 vCPUs (AMD EPYC, Intel Xeon).", "single points of a molecule or a capped cluster in HSE06-D3(BJ), ωB97M-V, r²SCAN+rVV10, in a triple-zeta basis, in PySCF, 2 runs (2 to 3 atoms): 10 to 12 s each on 8 vCPUs (AMD EPYC)."]}